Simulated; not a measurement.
{"formula": "C12H14Cl4CuF2N2", "space_group": "P2_1/c", "property": "band gap", "method": {"name": "HSE06, without phonons or spin–orbit coupling", "program": "dft", "known_error": "In our tests on 44 magnetic insulators of 3d metals, HSE06 missed the measured gap, mostly an edge of absorption, by 0.7 eV on average, and was usually too wide."}, "notes": ["The least direct gap is taken within one spin.", "HSE06's band edges were sought on its k-mesh, at points where the ground state's bands lie at or near their edges, and where its own levels pointed to a narrower gap. So a place that symmetry doesn't fix is usually taken from those bands, and is only rough.", "Excitations within a partly filled d shell can absorb light far below this gap.", "Coordinates of k are in the reciprocal axes of the conventional cell.", "The remaining notes are on the crystal's structure and ground state.", "r²SCAN binds monovalent Cu in halides too weakly against divalent Cu and the metal, by 0.3 to 0.5 eV for each Cu atom in our tests against measurement. So it makes the real CuCl, CuBr and CuI unstable, and halides with less Cu too stable.", "r²SCAN+rVV10 can choose the wrong magnetic order, or give one to a crystal that really has none."], "caution": "The crystal's structure or ground state is in some doubt; see the notes after the results.", "values": {"band_gap_eV": 2.77, "gap_type": "between opposite spins", "valence_top_at": "Γ", "conduction_bottom_at": "near k = (0.1, 0.02, −0.46)", "least_direct_gap_eV": 3.27, "least_direct_gap_at": "near k = (0, 0, 0.33)", "sizes_of_the_largest_moments_within_atomic_spheres_μB": {"Cu": 0.66}}, "structure": {"cell": {"a": 15.082, "b": 7.229, "c": 7.019, "beta": 97.5}, "sites": [["N", "4e", 0.1493, 0.0263, 0.523], ["H", "4e", 0.1108, 0.5611, 0.0958], ["H", "4e", 0.1344, 0.003, 0.3766], ["H", "4e", 0.1299, 0.1617, 0.5451], ["H", "4e", 0.227, 0.7009, 0.2947], ["H", "4e", 0.279, 0.2147, 0.3882], ["H", "4e", 0.3897, 0.7127, 0.4203], ["H", "4e", 0.4416, 0.2026, 0.5131], ["Cu", "2a", 0, 0, 0], ["C", "4e", 0.2448, 0.0079, 0.5866], ["C", "4e", 0.2744, 0.6144, 0.2332], ["C", "4e", 0.3036, 0.121, 0.5034], ["C", "4e", 0.3649, 0.6209, 0.3035], ["C", "4e", 0.3941, 0.1149, 0.5725], ["C", "4e", 0.4223, 0.504, 0.2228], ["Cl", "4e", 0.0208, 0.71, 0.2632], ["Cl", "4e", 0.152, 0.0388, 0.0665], ["F", "4e", 0.5101, 0.5045, 0.2938]], "relaxed_in": "r²SCAN+rVV10", "starting_structure": "a measured one from the Crystallography Open Database"}, "ground_state": {"method": "r²SCAN+rVV10", "program": "dft", "energy_above_hull_meV_per_atom": 167, "band_gap_eV": 0.99, "magnetic_order": "ferromagnetic", "kind_of_order_is_decided_in_this_method": false}, "notes_on_the_results": {"notes": ["The valence top is in the majority spin, and the conduction bottom in the other.", "The remaining notes are on the crystal's structure and ground state.", "Its volume ends 6% smaller than in the measured structure from which it began. The calculation leaves out thermal and zero-point expansion.", "The magnetic order is undecided, since the lowest states are too close to rank with confidence."]}, "run_times": {"this_property": ["HSE06 single point with band energies (70 atoms, 12 k-points, bands at 10 k-points, spin-polarised): 87 s on 32 vCPUs (AMD EPYC)."]}}